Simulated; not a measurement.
{"step": "SiIOH* → SiOH* + I*", "face": "Mo₅Si₃(110)", "about": "Part of a network of reactions for the thermal atomic layer deposition of Mo5Si3 on itself. The slab was cut from the crystal at rev-vdW-DF2's lattice (a = 9.661, c = 4.905 Å), and is 6.8 Å thick, with its lowest 39% of atoms held and Si outermost. In rev-vdW-DF2 it had the lowest surface energy of 18 endings of 3 low-index faces that aren't polar, each in its smallest cell, at chemical potentials midway between those of the film's equilibria with its two neighbouring solids. In rev-vdW-DF2's tests of this slab with Cl, CO and an adatom, a finer k-mesh than the energies' moved an energy of adsorption by up to 0.01 eV (0.7%), a wider cell (where the site was the same) by 0.010 eV (0.5%), and more held layers by 0.11 eV (5.8%), where the percentages are of those energies' mean size.", "method": "Plane-wave PAW DFT in our DFT code. rev-vdW-DF2 made the structures and vibrations, from starts that learned potentials proposed, and r²SCAN+rVV10, optB88-vdW and RPBE are single points on those structures. optB88-vdW is close kin to rev-vdW-DF2, so their agreement shows little, and RPBE has no dispersion, so it binds large fragments too weakly. A star marks what is adsorbed. Each fragment is alone in its cell on a clean face, where a film that grows is crowded and rough. Energies are electronic, with no zero-point energy unless they say so. The slab is Mo30Si24, with its lowest 21 atoms held, in a cell of 1.01 nm² by 22.5 Å, with a dipole correction. Its k-mesh is 2×2 shifted for structures and 3×3 for energies, which are extrapolated from a Gaussian smearing of 0.2 eV. Each energy had a search for lower electronic states. rev-vdW-DF2's also tested for a magnet, and the other methods have spin only where it found one. Wavenumbers are with the slab held still, so by the reduced mass the stretch of a bond to one of its atoms is too low, by up to about half where that atom is much the lighter. Reactants and products are each at their lowest found, and apart, from runs that aren't among those timed here. Atoms count as bonded within 1.22 times the sum of their covalent radii plus 0.1 Å, and hollows of different stacking aren't told apart.", "search": "The learned potential PET-MAD began 18 scans and 40 guesses with the bonds half made, and refined the lowest, which it also tried at 24 other places. Another learned potential climbed from 32 copies of the lowest tops. DFT tried 2 of the lowest paths, and a lower one may exist. Moves between sites and conformers are taken to be faster than the step. One calculator jumped between all these structures, which is the likely cause of any warning on its trajectory's energy.", "known_errors": ["Against 15 barriers of small molecules on Ru, Rh, Ir and NiAl, derived from measurements (three are those of functionals that match molecular beams, one of them RPBE), the mean absolute error was 0.41 eV (46% of the mean size) in rev-vdW-DF2, 0.50 (55%) in r²SCAN+rVV10, 0.35 (39%) in optB88-vdW and 0.16 (18%) in RPBE. On average rev-vdW-DF2 put the 7 from the gas 0.56 eV (77%) too low, the 5 splittings on the surface 0.29 eV (31%) too low and the 3 recombinations 0.28 eV (22%) too high. In rev-vdW-DF2, 29 differences between them of over 0.2 eV (0.87 on average) were 58% off, and 86% had the right sign. So rev-vdW-DF2 missed our pass mark (0.2 eV and 25%, with differences under 50% off and 85% right in sign). RPBE met it. Trends between faces are barely tested. No measured case had a halogen, a precursor or a large ligand, or was on Mo or a silicide.", "A random 162 steps were searched again on PET-MAD alone, about three times as hard and from another seed. In rev-vdW-DF2 its top was over 0.1 eV lower (about 14% of a typical barrier) in 24, and that much higher in 11. Only 10 of the lower ones were converged saddles that lead to the products, and those were at most 0.5 eV lower.", "As a test of the program alone, VASP made r²SCAN+rVV10 single points on the same structures for 1099 steps of smaller fragments without spin. Its barriers differed from our DFT code's by a mean 0.004 eV (0.6% of their mean size), and by at most 0.03."], "outcome": "The top is a saddle that was converged on DFT's forces, with a negative curvature along its mode. DFT relaxations from its two sides gave the structures before and after it. Those could stop at 0.05 eV/Å, so either may be a shelf and no true minimum.", "top_above_the_reactants_eV": {"rev-vdW-DF2": 0.29, "r²SCAN+rVV10": 0.33, "optB88-vdW": 0.32, "RPBE": 0.38, "range": "0.09 eV, 27% of their mean size (0.04 eV without RPBE)"}, "reaction_energy_eV": {"rev-vdW-DF2": -0.65, "r²SCAN+rVV10": -0.68, "optB88-vdW": -0.6, "RPBE": -0.52, "range": "0.16 eV, 26% of their mean size (0.08 eV without RPBE)", "signs": "agree"}, "rates": {"about": "By transition-state theory, at kT/h over the highest in free energy of the top and the two sides, with no tunnelling, diffusion or count of equivalent paths. Where two fragments meet, a constant is per site, and is to be multiplied by both coverages. The adsorbate's atoms vibrate harmonically on a rigid slab, with imaginary modes and those under 50 cm⁻¹ raised to that, which understates the entropy of what is loosely bound.", "°C": [200, 300, 400], "forward": {"rev-vdW-DF2_zero_point_change_to_the_top_eV": -0.02, "rev-vdW-DF2_prefactor_over_the_top_at_300_°C_per_s": "3.6e+12", "log10_rate_constant_per_s": {"rev-vdW-DF2": [9.6, 10.2, 10.5], "r²SCAN+rVV10": [9.2, 9.8, 10.2], "optB88-vdW": [9.3, 9.9, 10.3], "RPBE": [8.6, 9.3, 9.8], "range": [1.0, 0.9, 0.7], "range_without_RPBE": [0.4, 0.4, 0.3]}}, "backward": {"rev-vdW-DF2_zero_point_change_to_the_top_eV": -0.02, "rev-vdW-DF2_prefactor_over_the_top_at_300_°C_per_s": "4.3e+12", "log10_rate_constant_per_s": {"rev-vdW-DF2": [2.8, 4.5, 5.8], "r²SCAN+rVV10": [2.1, 3.9, 5.2], "optB88-vdW": [3.1, 4.8, 5.9], "RPBE": [3.2, 4.9, 6.1], "range": [1.1, 1.0, 0.9], "range_without_RPBE": [1.0, 0.9, 0.7]}}}, "in_rev-vdW-DF2": {"apart": {"SiIOH*": "Si to 2 Mo", "I*": "I to 2 Mo", "SiOH*": "Si to 2 Mo and 1 Si"}, "along_the_path": {"before": {"eV_against_the_top_on_the_structures_mesh": -0.27, "parting_Si3–I4_Å": 2.53, "bonded": "Si to 2 Mo"}, "top": {"eV_against_the_top_on_the_structures_mesh": 0.0, "parting_Si3–I4_Å": 2.82, "bonded": "Si to 2 Mo and 1 Si; I to 1 Si"}, "after": {"eV_against_the_top_on_the_structures_mesh": -0.91, "parting_Si3–I4_Å": 4.62, "bonded": "Si to 2 Mo; I to 2 Mo"}}, "at_the_top": {"bonds_to_the_slab_Å": {"Si3–Mo(s)": [2.47, 2.48], "Si3–Si(s)": [2.9], "I4–Si(s)": [3.13]}, "own_bonds_Å": {"O1–H2": 0.97, "O1–Si3": 1.65, "Si3–I4": 2.82}, "bader_charge_e": -0.25, "bader_charges_e": {"O1": -1.38, "H2": 0.58, "Si3": 0.96, "I4": -0.41}, "work_function_eV": {"clean": 4.92, "with_it": 4.77}, "d_band_centre_of_the_bonded_atoms_when_clean_eV": -0.32, "largest_move_of_a_slab_atom_Å": 0.17, "wavenumbers_cm-1": "64i 35 61 102 113 161 177 236 271 746 864 3705", "structure_Å": "O1 0.00 0.00 2.64; H2 0.11 0.67 3.34; Si3 -0.43 0.50 1.12; I4 -2.37 2.36 1.98; Si(s) -1.83 1.82 -1.05; Mo(s) 0.88 1.22 -0.86; Mo(s) -1.03 -0.84 -0.86"}}, "run_times": ["a search for a fragment's poses with the learned potential PET-MAD (58 atoms): 309 s on 16 vCPUs (AMD EPYC).", "a search for a step's saddles with the learned potential PET-MAD (58 atoms): 851 s on 16 vCPUs (AMD EPYC).", "rev-vdW-DF2 search for a saddle and its ends in our DFT code, with the learned potential PET-MAD choosing the steps (58 atoms): 569 s on 16 vCPUs (Intel Xeon).", "rev-vdW-DF2 relaxation of a slab in our DFT code (54 atoms): 20 s on 16 vCPUs (AMD EPYC).", "rev-vdW-DF2 single point on a slab in our DFT code, with a search for lower electronic states, 3 runs (54 to 58 atoms): 14 to 211 s each on 16 vCPUs (AMD EPYC, Intel Xeon).", "r²SCAN+rVV10 single point on a slab in our DFT code, with a search for lower electronic states, 2 runs (54 to 58 atoms): 105 to 117 s each on 16 vCPUs (Intel Xeon).", "optB88-vdW single point on a slab in our DFT code, with a search for lower electronic states, 2 runs (54 to 58 atoms): 19 to 54 s each on 16 vCPUs (AMD EPYC, Intel Xeon).", "RPBE single point on a slab in our DFT code, with a search for lower electronic states, 2 runs (54 to 58 atoms): 16 to 25 s each on 16 vCPUs (AMD EPYC).", "searches for saddles and their ends with a learned potential, and not DFT (58 atoms): 17 s on one shared H100.", "rev-vdW-DF2 force constants of an adsorbate by finite differences in our DFT code (58 atoms): 323 s on 16 vCPUs (AMD EPYC)."]}